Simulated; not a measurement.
{"molecule": "Cu(nacnac)(OH2)", "what": "The cross section and rate for the ionisation of aqua(N,N'-dimethyl-2,4-pentanediiminato)copper by electrons, with its polarisability, in the gas", "formula": "C7H15CuN2O", "ligands": {"nacnac": "N,N'-dimethyl-2,4-pentanediiminato", "OH2": "aqua"}, "about": "Each species is calculated as one molecule in vacuum, in its lowest form found. Molecules are chosen to fill series, and some have never been made.", "series": ["The ions of Cu(OH2)X, in the gas", "The ions of Cu(nacnac)L (L neutral), in the gas"], "method": {"structure": "The lowest form found of the neutral, a singlet, from starts that the learned potential OrbMol-v2 proposed. It was relaxed in ωB97X-D3(BJ), in PySCF.", "cross_section": "The binary-encounter-Bethe (BEB) model of Kim and Rudd (Phys. Rev. A 50, 3954), a formula with no fitted constant, on the binding and kinetic energies of Hartree–Fock orbitals from PySCF 2.15.1. Those are in def2-TZVP. The level with the largest share (98%) of the orbital that ωB97X-D3(BJ)'s ion lacks is moved to ωB97M-V's vertical ionisation energy, as is any that lies above that, and the others keep Hartree–Fock's energies, which are often too deep. The rates depend strongly on those levels, so they're rougher than the peak. It's the total over all the ions that a collision gives, but leaves out excitation followed by autoionisation. Orbitals of like energies are listed together. Atoms beyond Ne have that basis uncontracted, and SBKJC core potentials, after Huo and Kim (Chem. Phys. Lett. 319, 576). Ionisation from those cores is left out.", "on_G₀W₀'s_levels": "The same sum, on ωB97X-D3(BJ)'s orbitals in that basis, with their binding energies from PySCF's G₀W₀ (density-fitted, by analytic continuation), and with no level moved. Each estimates a band of the photoelectron spectrum, without spin–orbit coupling, though beyond about 20 eV a real band often breaks up into satellites. Levels that DFT puts deeper than 40 eV only keep DFT's energies, and are marked so. A level's make-up is Löwdin's, in the free atoms' orbitals.", "dipole_and_polarisability": "ωB97M-V without its VV10 term, in PySCF, with all electrons in x2c-TZVPPall and diffuse functions. The polarisability is the electronic part alone, from the dipole in small static fields."}, "checks_against_measurements": ["On 1 measured peak cross section of a transition metal's compound, BEB on Hartree–Fock's levels is off by 0.30 Å² (2.0%), but that is too few to judge. BEB on G₀W₀'s levels is off by 9.7%.", "The rates, and the cross sections away from the peak, aren't checked.", "On 23 measured first photoelectron bands of transition metals' compounds (mostly closed shells), G₀W₀ is off by a mean of 0.25 eV (2.6%) and at most 0.7 eV, which passes the limit of 5% that was set beforehand. Their deeper levels aren't checked.", "On 16 measured polarisabilities (of hydrides, halides, three metallocenes and OsO4), ωB97M-V is off by a mean of 0.31 Å³ (3.6%), which passes the limit of 6% that was set beforehand, as do its trends. It had no case like this one, so this counts as unchecked."], "doubts": ["Some of these results are doubtful; see the notes after them."], "vertical_ionisation_energy_eV": {"ωB97M-V": 6.27, "PBE0-D3(BJ)": 6.17, "r²SCAN-D4": 6.05, "B2GP-PLYP-D3(BJ)": 6.44}, "Hartree–Fock_orbitals_[binding_eV,kinetic_eV,electrons]": [[6.7, 38.6, 2, "moved to the ionisation energy"], [8.7, 141.9, 2], [9.7, 93.5, 2], [10.2, 172.4, 2], [11.0, 230.6, 2], [11.1, 184.1, 2], [11.9, 195.0, 2], [12.2, 135.2, 2], [12.3, 112.4, 4], [13.2, 37.0, 2], [13.6, 49.5, 2], [14.4, 28.1, 6], [14.4, 32.7, 2], [15.1, 32.2, 2], [15.6, 65.1, 2], [15.7, 45.6, 2], [16.1, 25.8, 4], [16.8, 34.0, 2], [17.3, 35.3, 2], [17.6, 60.3, 2], [18.3, 40.6, 2], [20.1, 41.7, 2], [20.8, 49.0, 2], [23.6, 40.3, 2], [24.6, 39.1, 2], [25.2, 36.1, 2], [26.6, 38.5, 2], [27.7, 40.4, 2], [32.4, 48.4, 4], [38.1, 71.4, 2], [89.9, 137.2, 6], [138.5, 72.0, 2], [305.4, 435.9, 14], [422.1, 601.9, 4], [561.0, 794.4, 2]], "BEB_cross_section_Å²": {"8 eV": 0.613, "10 eV": 1.36, "12 eV": 2.26, "15 eV": 4.13, "20 eV": 9.03, "30 eV": 16.9, "50 eV": 24.2, "70 eV": 26.3, "100 eV": 26.4, "200 eV": 22.2, "500 eV": 13.9, "1000 eV": 8.65}, "its_peak": {"eV": 84, "Å²": 26.6}, "BEB_rate_coefficient_for_Maxwellian_electrons_m³_per_s": {"kT = 2 eV": {"value": 1.7e-15, "with_the_methods'_highest_and_lowest_ionisation_energies": [1.5e-15, 1.9e-15]}, "kT = 3 eV": {"value": 8.1e-15, "with_the_methods'_highest_and_lowest_ionisation_energies": [7.6e-15, 8.8e-15]}, "kT = 5 eV": {"value": 3.9e-14, "with_the_methods'_highest_and_lowest_ionisation_energies": [3.7e-14, 4e-14]}, "kT = 10 eV": {"value": 1.8e-13, "with_the_methods'_highest_and_lowest_ionisation_energies": [1.8e-13, 1.8e-13]}}, "on_G₀W₀'s_levels": {"G₀W₀_levels_[binding_eV,kinetic_eV,electrons,make-up]": [[6.4, 50.2, 2, "45% N 2p, 43% C 2p"], [6.5, 188.8, 2, "61% Cu 3d, 24% N 2p"], [7.3, 232.8, 2, "84% Cu 3d"], [7.5, 212.0, 2, "76% Cu 3d"], [7.7, 240.0, 2, "91% Cu 3d"], [8.0, 239.3, 2, "91% Cu 3d"], [9.8, 78.8, 2, "41% N 2p, 25% C 2p"], [10.0, 103.1, 2, "35% C 2p, 31% Cu 3d"], [10.7, 66.3, 2, "42% N 2p, 23% C 2p"], [10.9, 37.7, 2, "55% C 2p, 23% N 2p"], [12.1, 37.5, 2, "56% C 2p, 30% H 1s"], [12.3, 42.7, 2, "60% C 2p, 22% H 1s"], [13.5, 29.9, 8, "58% C 2p, 35% H 1s"], [14.0, 33.2, 2, "58% C 2p, 28% H 1s"], [14.0, 61.3, 2, "89% O 2p"], [14.2, 42.2, 2, "52% C 2p, 30% N 2p"], [14.8, 25.9, 4, "57% C 2p, 25% H 1s"], [15.4, 41.5, 2, "41% C 2p, 25% O 2p"], [15.7, 33.8, 2, "55% C 2p, 22% N 2p"], [15.9, 52.2, 2, "55% O 2p"], [16.4, 39.5, 2, "38% C 2p, 25% N 2p"], [17.7, 42.2, 2, "50% C 2p, 21% C 2s"], [20.0, 50.2, 2, "70% O 2p, 28% H 1s"], [20.6, 41.4, 2, "39% C 2s, 25% C 2p"], [21.8, 38.7, 4, "40% C 2s, 28% H 1s"], [23.1, 39.5, 2, "51% C 2s, 23% H 1s"], [23.6, 41.1, 2, "53% C 2s"], [27.2, 49.2, 4, "39% N 2s, 33% C 2s"], [33.5, 71.9, 2, "70% O 2s, 25% H 1s"], [76.9, 137.0, 6, "100% Cu 3p", "DFT's"], [120.7, 71.9, 2, "99% Cu 3s", "DFT's"], [279.4, 435.5, 14, "99% C 1s", "DFT's"], [391.2, 601.4, 4, "100% N 1s", "DFT's"], [524.5, 793.8, 2, "100% O 1s", "DFT's"]], "BEB_cross_section_Å²": {"8 eV": 0.66, "10 eV": 1.79, "12 eV": 3.24, "15 eV": 6.3, "20 eV": 12.8, "30 eV": 22.2, "50 eV": 30.3, "70 eV": 32.4, "100 eV": 32.1, "200 eV": 26.6, "500 eV": 16.5, "1000 eV": 10.3}, "its_peak": {"eV": 80, "Å²": 32.5}, "BEB_rate_coefficient_for_Maxwellian_electrons_m³_per_s": {"kT = 2 eV": 2.2e-15, "kT = 3 eV": 1.1e-14, "kT = 5 eV": 5.4e-14, "kT = 10 eV": 2.4e-13}, "agreement": "Its first level, at 6.38 eV, is 2% above ωB97M-V's vertical ionisation energy. Its peak is 22% above that on Hartree–Fock's levels, and its rate at kT = 3 eV is 38% above theirs."}, "in_ωB97M-V": {"dipole_moment_D": 3.76, "mean_polarisability_Å³": 21.4}, "atoms_in_ωB97X-D3(BJ)_Å": "Cu 0.000 0.000 0.000; C 1.264 -3.935 0.788; C 1.170 -2.443 0.518; N -0.023 -1.901 0.336; C -1.198 -2.754 0.391; C 2.405 -1.746 0.480; C 2.716 -0.383 0.242; C 4.194 -0.031 0.268; N 1.835 0.577 0.005; C 2.315 1.928 -0.232; H 0.839 -4.513 -0.047; H 0.695 -4.208 1.691; H 2.306 -4.251 0.929; H -1.183 -3.555 -0.371; H -1.330 -3.240 1.375; H -2.096 -2.148 0.202; H 3.277 -2.376 0.657; H 4.514 0.388 -0.699; H 4.810 -0.912 0.483; H 4.403 0.733 1.034; H 2.983 1.997 -1.110; H 2.865 2.345 0.632; H 1.458 2.589 -0.425; O -1.775 1.196 -0.237; H -2.505 0.821 0.270; H -1.647 2.086 0.114", "notes_on_the_results": {"doubts": ["In the reference determinant of B2GP-PLYP-D3(BJ), Cu(nacnac)(OH2)⁺ at the neutral's structure is a mixture of spins (⟨S²⟩ is 0.95, against 0.75 for a pure doublet), which makes B2GP-PLYP-D3(BJ) less sure."]}, "run_times": ["ωB97X-D3(BJ) relaxations of a neutral species, with its vibrations, and its single points in four functionals and with spin–orbit coupling, and its ions at that structure, its Hartree–Fock orbitals and its dipole in small fields, in PySCF (26 atoms): 1,274 s on 16 vCPUs (AMD EPYC).", "ωB97X-D3(BJ) single points of a neutral and its cation, with the neutral's Hartree–Fock orbitals and G0W0 levels, in PySCF (26 atoms): 490 s on 16 vCPUs (AMD EPYC)."]}